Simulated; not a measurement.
{"formula": "YInS3", "space_group": "P2_1/m", "property": "infrared spectrum", "method": {"name": "r²SCAN+rVV10, from the harmonic vibrations at Γ and the Born charges, with the response to a field in r²SCAN", "program": "dft", "known_error": "In our tests of r²SCAN on 200 measured infrared and Raman lines of 41 crystals, half of the frequencies were within 1.6% and nine in ten within 7%, soft ones worst, but no intensity was compared with a measurement."}, "notes": ["By symmetry, the optical modes are 10Ag + 5Bg, seen in Raman spectra alone; and 4Au + 8Bu, seen in infrared spectra alone.", "Only a few kinds of bond are examined in naming a mode's motion, so it may also stretch others.", "The lines are at their harmonic, transverse frequencies. Stability away from Γ wasn't calculated. Intensities are areas, averaged over directions and for a mole of the formula as it's written. A relative one has the largest as 100, and is null where symmetry forbids the line. Brackets give the direction of the field that is absorbed. Only the main shares of the kinetic energy are given.", "The remaining notes are on the crystal's structure and ground state.", "The gap in r²SCAN+rVV10 is typically 20 to 30% too narrow, by our tests."], "caution": "Some of these results are doubtful; see the notes after them.", "values": {"infrared_active_lines": 12, "strongest_line_cm-1": 188, "its_intensity_km_per_mol": 495, "total_intensity_km_per_mol": 2390, "highest_polar_longitudinal_frequency_cm-1": 409, "lines": [{"frequency_cm-1": 38, "symmetry": "Ag", "relative_intensity": null, "raman_active": true, "kinetic_energy": "S 45%, In 40%, Y 16%"}, {"frequency_cm-1": 60, "symmetry": "Bg", "relative_intensity": null, "raman_active": true, "kinetic_energy": "In 43%, Y 30%, S 27%"}, {"frequency_cm-1": 62, "symmetry": "Ag", "relative_intensity": null, "raman_active": true, "kinetic_energy": "In 85%"}, {"frequency_cm-1": 67, "symmetry": "Au (∥ b)", "relative_intensity": 0, "raman_active": false, "kinetic_energy": "In 44%, Y 33%, S 23%"}, {"frequency_cm-1": 70, "symmetry": "Bu (⊥ b)", "relative_intensity": 34, "raman_active": false, "kinetic_energy": "S 55%, In 36%"}, {"frequency_cm-1": 77, "symmetry": "Bg", "relative_intensity": null, "raman_active": true, "kinetic_energy": "In 43%, Y 36%, S 21%"}, {"frequency_cm-1": 93, "symmetry": "Ag", "relative_intensity": null, "raman_active": true, "kinetic_energy": "S 67%, Y 30%"}, {"frequency_cm-1": 127, "symmetry": "Bu (⊥ b)", "relative_intensity": 8, "raman_active": false, "kinetic_energy": "S 39%, Y 32%, In 28%"}, {"frequency_cm-1": 135, "symmetry": "Ag", "relative_intensity": null, "raman_active": true, "kinetic_energy": "Y 68%, S 17%"}, {"frequency_cm-1": 156, "symmetry": "Bu (⊥ b)", "relative_intensity": 2, "raman_active": false, "kinetic_energy": "S 55%, In 24%, Y 21%"}, {"frequency_cm-1": 174, "symmetry": "Ag", "relative_intensity": null, "raman_active": true, "kinetic_energy": "S 55%, Y 26%, In 20%"}, {"frequency_cm-1": 188, "symmetry": "Bu (⊥ b)", "relative_intensity": 100, "raman_active": false, "kinetic_energy": "S 69%, Y 30%"}, {"frequency_cm-1": 193, "symmetry": "Au (∥ b)", "relative_intensity": 37, "raman_active": false, "kinetic_energy": "S 89%"}, {"frequency_cm-1": 198, "symmetry": "Bg", "relative_intensity": null, "raman_active": true, "kinetic_energy": "S 93%"}, {"frequency_cm-1": 230, "symmetry": "Au (∥ b)", "relative_intensity": 92, "raman_active": false, "kinetic_energy": "S 73%, Y 26%"}, {"frequency_cm-1": 231, "symmetry": "Bg", "relative_intensity": null, "raman_active": true, "kinetic_energy": "S 72%, Y 28%"}, {"frequency_cm-1": 234, "symmetry": "Ag", "relative_intensity": null, "raman_active": true, "kinetic_energy": "S 60%, Y 38%"}, {"frequency_cm-1": 236, "symmetry": "Bu (⊥ b)", "relative_intensity": 58, "raman_active": false, "kinetic_energy": "S 62%, Y 37%"}, {"frequency_cm-1": 259, "symmetry": "Ag", "relative_intensity": null, "raman_active": true, "kinetic_energy": "S 79%, In 21%", "motion": "stretches In–S"}, {"frequency_cm-1": 269, "symmetry": "Bu (⊥ b)", "relative_intensity": 12, "raman_active": false, "kinetic_energy": "S 74%, In 24%", "motion": "stretches In–S"}, {"frequency_cm-1": 272, "symmetry": "Ag", "relative_intensity": null, "raman_active": true, "kinetic_energy": "S 89%"}, {"frequency_cm-1": 287, "symmetry": "Au (∥ b)", "relative_intensity": 33, "raman_active": false, "kinetic_energy": "S 83%, In 17%", "motion": "stretches In–S"}, {"frequency_cm-1": 303, "symmetry": "Bg", "relative_intensity": null, "raman_active": true, "kinetic_energy": "S 87%", "motion": "stretches In–S"}, {"frequency_cm-1": 317, "symmetry": "Ag", "relative_intensity": null, "raman_active": true, "kinetic_energy": "S 95%", "motion": "stretches In–S"}, {"frequency_cm-1": 324, "symmetry": "Bu (⊥ b)", "relative_intensity": 38, "raman_active": false, "kinetic_energy": "S 91%", "motion": "stretches In–S"}, {"frequency_cm-1": 371, "symmetry": "Bu (⊥ b)", "relative_intensity": 66, "raman_active": false, "kinetic_energy": "S 90%", "motion": "stretches In–S"}, {"frequency_cm-1": 379, "symmetry": "Ag", "relative_intensity": null, "raman_active": true, "kinetic_energy": "S 89%", "motion": "stretches In–S"}]}, "structure": {"cell": {"a": 6.703, "b": 4.049, "c": 10.337, "beta": 103.45}, "sites": [["Y", "2e", 0.0178, 0.25, 0.334], ["In", "2e", 0.479, 0.25, 0.8231], ["S", "2e", 0.2149, 0.25, 0.5923], ["S", "2e", 0.6863, 0.25, 0.107], ["S", "2e", 0.8098, 0.25, 0.7706]], "relaxed_in": "r²SCAN+rVV10", "starting_structure": "a calculated one from the Alexandria database"}, "ground_state": {"method": "r²SCAN+rVV10", "program": "dft", "energy_above_hull_meV_per_atom": 81, "magnetic_order": "none"}, "notes_on_the_results": {"notes": ["The second strongest line, at 230 cm⁻¹, is 92% as strong as the strongest, so a small error could make them change places.", "The Born charges, as means over directions and each element's atoms, are 3.68 for Y, 3.31 for In and −2.33 for S. A line's dipole needn't follow from the mean Born charges, since their principal values run from −3.43 to −1.05 for S."]}, "run_times": {"this_property": ["r²SCAN+rVV10 finite-difference Γ-point phonons with their ground state (10 atoms, 60 k-points): 59 s on 16 vCPUs (AMD EPYC).", "r²SCAN DFPT permittivity and Born charges with their ground state (10 atoms, 60 k-points, further k-points of its own for the field's response): 22 s on 16 vCPUs (AMD EPYC).", "Together these used 22 vCPU-minutes."]}}